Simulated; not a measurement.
{"formula": "Mg2AuIn8", "space_group": "P4/mmm", "property": "electric field gradients and quadrupole couplings", "method": {"name": "r²SCAN", "program": "dft", "known_error": "These runs use's own PAW data, which differ from the ground state's."}, "notes": ["The gradients are for atoms at rest. Vzz is the tensor's principal value of largest size. A coupling is the size of eQVzz/h, for the isotope's tabulated quadrupole moment Q (Stone, IAEA, INDC(NDS)-0833, 2021). A site's number counts its element's sites in the structure's order.", "Spin–orbit coupling is left out, which can move the gradients at and beside Au and In. In our tests it moved some heavy elements' by next to nothing, and Bi's in Bi₂Se₃ by over half."], "caution": "Some of these results are doubtful; see the notes after them.", "values": {"sites": {"Mg": {"Vzz_1e21_V_per_m2": 0.33, "asymmetry": 0.0, "isotope": "25Mg", "quadrupole_coupling_size_MHz": 1.61, "highest_NQR_line_MHz": 0.482}, "Au": {"Vzz_1e21_V_per_m2": 1.48, "asymmetry": 0.0, "Vzz_axis": "along c", "isotope": "197Au", "quadrupole_coupling_size_MHz": 19.6, "highest_NQR_line_MHz": 9.8}, "In1": {"Vzz_1e21_V_per_m2": 4.94, "asymmetry": 0.68, "isotope": "115In", "quadrupole_coupling_size_MHz": 92.2, "highest_NQR_line_MHz": 14.8}, "In2": {"Vzz_1e21_V_per_m2": 2.37, "asymmetry": 0.0, "isotope": "115In", "quadrupole_coupling_size_MHz": 44.2, "highest_NQR_line_MHz": 7.37}, "In3": {"Vzz_1e21_V_per_m2": 6.88, "asymmetry": 0.65, "isotope": "115In", "quadrupole_coupling_size_MHz": 128, "highest_NQR_line_MHz": 20.7}}}, "structure": {"cell": {"a": 4.595, "c": 12.622}, "sites": [["Mg", "2g", 0, 0, 0.3262], ["Au", "1a", 0, 0, 0], ["In", "2e", 0, 0.5, 0.5], ["In", "2h", 0.5, 0.5, 0.3128], ["In", "4i", 0, 0.5, 0.1365]], "relaxed_in": "r²SCAN", "starting_structure": "a guess, made by putting other elements into a known structure and scaling its cell"}, "ground_state": {"method": "r²SCAN", "program": "dft", "energy_above_hull_meV_per_atom": null, "magnetic_order": "none"}, "notes_on_the_results": {"notes": ["At Au, a coarser mesh of k-points changes the gradient by 10%.", "By Löwdin's projections in the DFT code, Au's d orbitals hold 9.61 electrons, and dxy + dx²−y² − (dxz + dyz)/2 − dz² is 0.00, with z along the axis of Vzz. These counts move charge from anions to cations, so they compare only between sites with like neighbours, and to about 0.03 electron. A positive imbalance makes Vzz more positive, but uneven p orbitals, which aren't counted, often outweigh it.", "The gradient at Au is less sure than the known error says. Those of linear gold(I) were 11 to 38% too small, and those of square-planar gold(III) up to 1.9 mm/s off, most of all where the measured one is near zero.", "At Mg, In1, In2 and In3, a coarser mesh of k-points may change the gradient by up to a quarter, or by 0.04 × 10²¹ V/m² where it is small.", "The remaining notes are on the crystal's structure and ground state.", "We don't give the energy above the hull, which is in doubt."]}, "run_times": {"this_property": ["r²SCAN single point with electric field gradients (11 atoms, 726 k-points): 75 s on 4 vCPUs (Intel Xeon).", "r²SCAN single point with electric field gradients on a coarser k-mesh as a check (11 atoms, 324 k-points): 20 s on 4 vCPUs (Intel Xeon).", "r²SCAN single point (11 atoms, 324 k-points): 29 s on 4 vCPUs (AMD EPYC).", "Together these used 8.3 vCPU-minutes."]}}